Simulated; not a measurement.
{"formula": "K2Mn3S4", "space_group": "P2/c", "property": "Bader charges", "method": {"name": "r²SCAN, with Bader's analysis of the density", "program": "our DFT code", "known_error": "In our tests on over 100 crystals, our DFT code's and VASP's mean charges of an element differed by 0.01 e in the median, and by about 0.3 e at most, in perchlorates, where our DFT code's match a calculation with all the electrons."}, "notes": ["A Bader charge is not an oxidation state: in a salt it's usually smaller, and in an alloy it also counts how the atoms share the space.", "Our own script averages the atoms' charges, and gives any maximum of the density on a bond between two like atoms of a non-metal or metalloid to those atoms.", "The remaining notes are on the crystal's structure and ground state.", "r²SCAN can choose the wrong magnetic order, or give one to a crystal that really has none."], "caution": "The crystal's structure or ground state is in some doubt; see the notes after the results.", "values": {"mean_charges_e": {"K": 0.84, "Mn": 1.12, "S": -1.26}, "mean_basin_volumes_Å3": {"K": 21.6, "Mn": 13.3, "S": 32.0}}, "structure": {"cell": {"a": 7.211, "b": 5.718, "c": 11.077, "beta": 112.48}, "sites": [["K", "2a", 0, 0, 0], ["K", "2e", 0, 0.4872, 0.25], ["Mn", "2f", 0.5, 0.7504, 0.25], ["Mn", "4g", 0.4994, 0.2499, 0.0134], ["S", "4g", 0.291, 0.0236, 0.8307], ["S", "4g", 0.2912, 0.4756, 0.5653]], "relaxed_in": "r²SCAN", "starting_structure": "a calculated one from the Materials Project"}, "ground_state": {"method": "r²SCAN", "program": "our DFT code", "energy_above_hull_meV_per_atom": 0, "magnetic_order": "antiferromagnetic"}, "notes_on_the_results": {"notes": ["The remaining notes are on the crystal's structure and ground state.", "Without a U, the gap in r²SCAN of a compound with moments on an open d shell can be several times too narrow."]}, "run_times": {"this_property": ["Our DFT code, r²SCAN single point with Bader charges (18 atoms, 96 k-points, spin-polarised): 48 s on 16 vCPUs (AMD EPYC)."]}}